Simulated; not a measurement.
{"material": "amorphous Ti₀.₆Zn₀.₄O₁.₃₇N₀.₁₅ on GaN", "family": "amorphous insulators on GaN and silicon carbide", "design": {"channel": "GaN", "host": "Ti", "guest": "Zn", "share": 0.4, "nitrogen": 0.1}, "what": "one periodic stack of amorphous Ti₀.₆Zn₀.₄O₁.₃₇N₀.₁₅ and GaN(0001), with two interfaces", "formula": "Ga120Ti29Zn19H18N128O74", "method": "Quenched from the melt with the learned potential PET-MAD, and partly relaxed in r²SCAN with the channel's inner planes held. The barriers use this stack's line-up, HSE06 edges for the channel, and dielectric-dependent PBE0 edges for the vibrating glass. The channel is two mirrored halves, whose backs are capped with hydrogen and face each other across a gap.", "check_against_measurements": {"summary": "Barriers for holes were compared with 18 photoemission values from three groups, mostly of simple oxides on GaN. A change of insulator within one group's values was 0.63 eV off, against 1.03 eV for predicting no change, but among the metal oxides alone it was hardly better than predicting no change. Barriers for electrons failed the same check (1.6 eV off, no better than no change), and oxynitrides, the interface's own dipole and the other properties are unchecked.", "properties": {"barrier for holes": {"bar": "missed, with an error in a change of 0.63 eV, where 0.5 was allowed and predicting no change gives 1.03", "least_change_taken_as_resolved": "0.65 eV"}}, "failed": {"barrier for electrons": "an error in a change of 1.63 eV, against a bar of 0.50 and 1.60 for predicting no change"}}, "known_limit": "Against 12 measured cases on GaN and SiC, ten of this method's conduction edges were within about 0.8 eV, as often high as low. MgO's was about 3 eV too low, and that of an oxide of Al and Ti 1.5 eV too high. So a change in the barrier for electrons between insulators was no better than predicting none.", "caveats": ["By our own rule, a cell is partly crystallised if its cations' strongest Bragg peak is over half a perfect crystal's. Glassy ones have 0.15 to 0.4 of it, and some lie between.", "The hybrid's gaps of these glasses can miss those of real films by about 2 eV either way. Silica's is 9.9 eV against a measured 8.9 (Afanas'ev and Stesmans, 2000), and MgO's barriers on GaN are 2.3 eV for holes and 0.1 for electrons, against a measured 1.2 and 2.8 (Supardan and colleagues, 2019)."], "against_photoemission": "This very pair wasn't compared. In the check's TiO₂ on GaN, the insulator's conduction edge over the channel's valence edge is 0.53 eV above one group's measured value, and the barrier for holes is 0.34 eV above one group's measured value. Nitrogen moves the valence edge, and this design may miss by another amount.", "quench_ps": 14.1, "partly_crystallised": false, "strongest_bragg_peak_of_the_cations": 0.473, "barriers_ev": {"electrons": 0.51, "holes": 0.626}, "r2scan_gap_at_one_k_point_ev": 2.328, "largest_force_left_ev_angstrom": 0.153, "structure_from_learned_potential": {"lattice_angstrom": [[9.567, 5.524, 0.0], [-9.567, 5.524, 0.0], [0.0, 0.0, 46.232]], "sites_fractional": [["Ga", 0.0017, 0.5044, 0.6061], ["Ga", 0.1649, 0.8345, 0.6056], ["Ga", 0.0013, 0.0061, 0.6076], ["Ga", 0.1627, 0.3338, 0.6055], ["Ga", 0.3316, 0.6664, 0.6062], ["Ga", 0.3325, 0.1676, 0.6068], ["Ga", 0.493, 0.4974, 0.6088], ["Ga", 0.6638, 0.8349, 0.606], ["Ga", 0.4981, 0.0023, 0.6065], ["Ga", 0.6695, 0.3372, 0.6084], ["Ga", 0.8329, 0.6731, 0.6079], ["Ga", 0.8313, 0.1683, 0.607], ["N", 0.1663, 0.669, 0.5925], ["N", 0.3325, 0.0018, 0.5926], ["N", 0.1672, 0.1681, 0.5927], ["N", 0.3302, 0.4982, 0.5923], ["N", 0.4986, 0.8366, 0.5927], ["N", 0.5015, 0.3348, 0.5944], ["N", 0.6613, 0.6657, 0.5936], ["N", 0.8315, 0.0015, 0.5933], ["N", 0.6655, 0.1698, 0.5936], ["N", 0.834, 0.5055, 0.5937], ["N", 0.9993, 0.8381, 0.5935], ["N", 0.9962, 0.3347, 0.5927], ["Ga", 0.1668, 0.6668, 0.5504], ["Ga", 0.3335, 0.0005, 0.5505], ["Ga", 0.1668, 0.1665, 0.5506], ["Ga", 0.3336, 0.4996, 0.5506], ["Ga", 0.4999, 0.8338, 0.5506], ["Ga", 0.5006, 0.334, 0.5515], ["Ga", 0.6656, 0.6659, 0.5512], ["Ga", 0.8332, 0.0002, 0.5509], ["Ga", 0.6666, 0.1674, 0.551], ["Ga", 0.8332, 0.5008, 0.5512], ["Ga", 0.9995, 0.8339, 0.551], ["Ga", 0.9995, 0.3334, 0.5505], ["N", 0.0, 0.5, 0.5369], ["N", 0.1667, 0.8333, 0.5369], ["N", 0.0, 0.0, 0.5369], ["N", 0.1667, 0.3333, 0.5369], ["N", 0.3333, 0.6667, 0.5369], ["N", 0.3333, 0.1667, 0.5369], ["N", 0.5, 0.5, 0.5369], ["N", 0.6667, 0.8333, 0.5369], ["N", 0.5, 0.0, 0.5369], ["N", 0.6667, 0.3333, 0.5369], ["N", 0.8333, 0.6667, 0.5369], ["N", 0.8333, 0.1667, 0.5369], ["Ga", 0.0, 0.5, 0.4945], ["Ga", 0.1667, 0.8333, 0.4945], ["Ga", 0.0, 0.0, 0.4945], ["Ga", 0.1667, 0.3333, 0.4945], ["Ga", 0.3333, 0.6667, 0.4945], ["Ga", 0.3333, 0.1667, 0.4945], ["Ga", 0.5, 0.5, 0.4945], ["Ga", 0.6667, 0.8333, 0.4945], ["Ga", 0.5, 0.0, 0.4945], ["Ga", 0.6667, 0.3333, 0.4945], ["Ga", 0.8333, 0.6667, 0.4945], ["Ga", 0.8333, 0.1667, 0.4945], ["N", 0.1667, 0.6667, 0.4807], ["N", 0.3333, 1.0, 0.4807], ["N", 0.1667, 0.1667, 0.4807], ["N", 0.3333, 0.5, 0.4807], ["N", 0.5, 0.8333, 0.4807], ["N", 0.5, 0.3333, 0.4807], ["N", 0.6667, 0.6667, 0.4807], ["N", 0.8333, 1.0, 0.4807], ["N", 0.6667, 0.1667, 0.4807], ["N", 0.8333, 0.5, 0.4807], ["N", 0.0, 0.8333, 0.4807], ["N", 1.0, 0.3333, 0.4807], ["Ga", 0.1667, 0.6667, 0.4384], ["Ga", 0.3333, 1.0, 0.4384], ["Ga", 0.1667, 0.1667, 0.4384], ["Ga", 0.3333, 0.5, 0.4384], ["Ga", 0.5, 0.8333, 0.4384], ["Ga", 0.5, 0.3333, 0.4384], ["Ga", 0.6667, 0.6667, 0.4384], ["Ga", 0.8333, 1.0, 0.4384], ["Ga", 0.6667, 0.1667, 0.4384], ["Ga", 0.8333, 0.5, 0.4384], ["Ga", 0.0, 0.8333, 0.4384], ["Ga", 1.0, 0.3333, 0.4384], ["N", 0.0, 0.5, 0.4245], ["N", 0.1667, 0.8333, 0.4245], ["N", 0.0, 0.0, 0.4245], ["N", 0.1667, 0.3333, 0.4245], ["N", 0.3333, 0.6667, 0.4245], ["N", 0.3333, 0.1667, 0.4245], ["N", 0.5, 0.5, 0.4245], ["N", 0.6667, 0.8333, 0.4245], ["N", 0.5, 0.0, 0.4245], ["N", 0.6667, 0.3333, 0.4245], ["N", 0.8333, 0.6667, 0.4245], ["N", 0.8333, 0.1667, 0.4245], ["Ga", 0.0, 0.5, 0.3822], ["Ga", 0.1667, 0.8333, 0.3822], ["Ga", 0.0, 0.0, 0.3822], ["Ga", 0.1667, 0.3333, 0.3822], ["Ga", 0.3333, 0.6667, 0.3822], ["Ga", 0.3333, 0.1667, 0.3822], ["Ga", 0.5, 0.5, 0.3822], ["Ga", 0.6667, 0.8333, 0.3822], ["Ga", 0.5, 0.0, 0.3822], ["Ga", 0.6667, 0.3333, 0.3822], ["Ga", 0.8333, 0.6667, 0.3822], ["Ga", 0.8333, 0.1667, 0.3822], ["N", 0.1667, 0.6667, 0.3683], ["N", 0.3333, 1.0, 0.3683], ["N", 0.1667, 0.1667, 0.3683], ["N", 0.3333, 0.5, 0.3683], ["N", 0.5, 0.8333, 0.3683], ["N", 0.5, 0.3333, 0.3683], ["N", 0.6667, 0.6667, 0.3683], ["N", 0.8333, 1.0, 0.3683], ["N", 0.6667, 0.1667, 0.3683], ["N", 0.8333, 0.5, 0.3683], ["N", 0.0, 0.8333, 0.3683], ["N", 1.0, 0.3333, 0.3683], ["H", 0.3333, 1.0, 0.3463], ["H", 0.1667, 0.1667, 0.3463], ["H", 0.3333, 0.5, 0.3463], ["H", 0.5, 0.8333, 0.3463], ["H", 0.6667, 0.6667, 0.3463], ["H", 0.6667, 0.1667, 0.3463], ["H", 0.8333, 0.5, 0.3463], ["H", 0.0, 0.8333, 0.3463], ["H", 1.0, 0.3333, 0.3463], ["Ga", 0.9993, 0.5076, 0.9992], ["Ga", 0.1638, 0.8372, 0.0011], ["Ga", 0.997, 0.0043, 0.0016], ["Ga", 0.1605, 0.3356, 0.9979], ["Ga", 0.3313, 0.673, 0.9997], ["Ga", 0.332, 0.1729, 0.0018], ["Ga", 0.4987, 0.5025, 0.9986], ["Ga", 0.6649, 0.8315, 0.0009], ["Ga", 0.4959, 0.0028, 0.003], ["Ga", 0.6645, 0.3371, 0.9996], ["Ga", 0.8288, 0.6697, 0.9962], ["Ga", 0.829, 0.1681, 0.0016], ["N", 0.1654, 0.672, 0.0149], ["N", 0.3296, 0.0039, 0.0148], ["N", 0.1646, 0.172, 0.0139], ["N", 0.33, 0.5018, 0.0116], ["N", 0.4999, 0.8365, 0.0143], ["N", 0.4992, 0.3383, 0.0142], ["N", 0.6639, 0.6656, 0.0137], ["N", 0.8288, 0.0004, 0.0148], ["N", 0.6643, 0.1712, 0.0142], ["N", 0.8303, 0.5049, 0.0124], ["N", 0.9949, 0.8347, 0.0132], ["N", 0.9961, 0.3379, 0.0134], ["Ga", 0.1665, 0.6671, 0.0563], ["Ga", 0.3323, 0.0001, 0.0568], ["Ga", 0.1665, 0.1678, 0.0562], ["Ga", 0.3331, 0.5, 0.055], ["Ga", 0.5, 0.8331, 0.0564], ["Ga", 0.5006, 0.3346, 0.0562], ["Ga", 0.6669, 0.666, 0.0557], ["Ga", 0.8325, 0.9996, 0.0567], ["Ga", 0.6669, 0.168, 0.0565], ["Ga", 0.8333, 0.5014, 0.0551], ["Ga", 0.9986, 0.8324, 0.0557], ["Ga", 0.0003, 0.3347, 0.0557], ["N", 0.0, 0.5, 0.07], ["N", 0.1667, 0.8333, 0.07], ["N", 0.0, 0.0, 0.07], ["N", 0.1667, 0.3333, 0.07], ["N", 0.3333, 0.6667, 0.07], ["N", 0.3333, 0.1667, 0.07], ["N", 0.5, 0.5, 0.07], ["N", 0.6667, 0.8333, 0.07], ["N", 0.5, 0.0, 0.07], ["N", 0.6667, 0.3333, 0.07], ["N", 0.8333, 0.6667, 0.07], ["N", 0.8333, 0.1667, 0.07], ["Ga", 0.0, 0.5, 0.1124], ["Ga", 0.1667, 0.8333, 0.1124], ["Ga", 0.0, 0.0, 0.1124], ["Ga", 0.1667, 0.3333, 0.1124], ["Ga", 0.3333, 0.6667, 0.1124], ["Ga", 0.3333, 0.1667, 0.1124], ["Ga", 0.5, 0.5, 0.1124], ["Ga", 0.6667, 0.8333, 0.1124], ["Ga", 0.5, 0.0, 0.1124], ["Ga", 0.6667, 0.3333, 0.1124], ["Ga", 0.8333, 0.6667, 0.1124], ["Ga", 0.8333, 0.1667, 0.1124], ["N", 0.1667, 0.6667, 0.1262], ["N", 0.3333, 1.0, 0.1262], ["N", 0.1667, 0.1667, 0.1262], ["N", 0.3333, 0.5, 0.1262], ["N", 0.5, 0.8333, 0.1262], ["N", 0.5, 0.3333, 0.1262], ["N", 0.6667, 0.6667, 0.1262], ["N", 0.8333, 1.0, 0.1262], ["N", 0.6667, 0.1667, 0.1262], ["N", 0.8333, 0.5, 0.1262], ["N", 0.0, 0.8333, 0.1262], ["N", 1.0, 0.3333, 0.1262], ["Ga", 0.1667, 0.6667, 0.1685], ["Ga", 0.3333, 1.0, 0.1685], ["Ga", 0.1667, 0.1667, 0.1685], ["Ga", 0.3333, 0.5, 0.1685], ["Ga", 0.5, 0.8333, 0.1685], ["Ga", 0.5, 0.3333, 0.1685], ["Ga", 0.6667, 0.6667, 0.1685], ["Ga", 0.8333, 1.0, 0.1685], ["Ga", 0.6667, 0.1667, 0.1685], ["Ga", 0.8333, 0.5, 0.1685], ["Ga", 0.0, 0.8333, 0.1685], ["Ga", 1.0, 0.3333, 0.1685], ["N", 0.0, 0.5, 0.1824], ["N", 0.1667, 0.8333, 0.1824], ["N", 0.0, 0.0, 0.1824], ["N", 0.1667, 0.3333, 0.1824], ["N", 0.3333, 0.6667, 0.1824], ["N", 0.3333, 0.1667, 0.1824], ["N", 0.5, 0.5, 0.1824], ["N", 0.6667, 0.8333, 0.1824], ["N", 0.5, 0.0, 0.1824], ["N", 0.6667, 0.3333, 0.1824], ["N", 0.8333, 0.6667, 0.1824], ["N", 0.8333, 0.1667, 0.1824], ["Ga", 0.0, 0.5, 0.2247], ["Ga", 0.1667, 0.8333, 0.2247], ["Ga", 0.0, 0.0, 0.2247], ["Ga", 0.1667, 0.3333, 0.2247], ["Ga", 0.3333, 0.6667, 0.2247], ["Ga", 0.3333, 0.1667, 0.2247], ["Ga", 0.5, 0.5, 0.2247], ["Ga", 0.6667, 0.8333, 0.2247], ["Ga", 0.5, 0.0, 0.2247], ["Ga", 0.6667, 0.3333, 0.2247], ["Ga", 0.8333, 0.6667, 0.2247], ["Ga", 0.8333, 0.1667, 0.2247], ["N", 0.1667, 0.6667, 0.2386], ["N", 0.3333, 1.0, 0.2386], ["N", 0.1667, 0.1667, 0.2386], ["N", 0.3333, 0.5, 0.2386], ["N", 0.5, 0.8333, 0.2386], ["N", 0.5, 0.3333, 0.2386], ["N", 0.6667, 0.6667, 0.2386], ["N", 0.8333, 1.0, 0.2386], ["N", 0.6667, 0.1667, 0.2386], ["N", 0.8333, 0.5, 0.2386], ["N", 0.0, 0.8333, 0.2386], ["N", 1.0, 0.3333, 0.2386], ["H", 0.3333, 1.0, 0.2606], ["H", 0.1667, 0.1667, 0.2606], ["H", 0.3333, 0.5, 0.2606], ["H", 0.5, 0.8333, 0.2606], ["H", 0.6667, 0.6667, 0.2606], ["H", 0.6667, 0.1667, 0.2606], ["H", 0.8333, 0.5, 0.2606], ["H", 0.0, 0.8333, 0.2606], ["H", 1.0, 0.3333, 0.2606], ["Ti", 0.5274, 0.3466, 0.9371], ["O", 0.9317, 0.2833, 0.6933], ["Ti", 0.1714, 0.6835, 0.9417], ["O", 0.9892, 0.018, 0.9615], ["Ti", 0.779, 0.0026, 0.7292], ["O", 0.6497, 0.3381, 0.9594], ["O", 0.5082, 0.6704, 0.9117], ["N", 0.4812, 0.4899, 0.651], ["O", 0.8463, 0.134, 0.8119], ["O", 0.8522, 0.003, 0.6932], ["O", 0.3302, 0.9063, 0.8044], ["Ti", 0.4701, 0.36, 0.7551], ["O", 0.7452, 0.8374, 0.7422], ["Ti", 0.8992, 0.8013, 0.765], ["O", 0.1424, 0.2549, 0.6986], ["O", 0.014, 0.5086, 0.647], ["O", 0.1557, 0.5948, 0.7846], ["Zn", 0.0873, 0.994, 0.824], ["Zn", 0.6326, 0.9727, 0.9479], ["O", 0.8781, 0.3757, 0.8001], ["O", 0.5196, 0.502, 0.9579], ["Ti", 0.4201, 0.8412, 0.7214], ["N", 0.7664, 0.7985, 0.8003], ["O", 0.6236, 0.4924, 0.9076], ["Zn", 0.3644, 0.6906, 0.896], ["O", 0.9359, 0.3907, 0.8524], ["Ti", 0.281, 0.3188, 0.8195], ["O", 0.2741, 0.9043, 0.9108], ["O", 0.7154, 0.1278, 0.8647], ["O", 0.49, 0.7188, 0.7014], ["O", 0.6506, 0.8357, 0.6476], ["O", 0.5888, 0.1716, 0.8099], ["O", 0.7878, 0.8343, 0.9034], ["N", 0.1297, 0.9051, 0.8567], ["O", 0.8134, 0.1364, 0.9616], ["O", 0.3278, 0.8356, 0.6904], ["O", 0.3255, 0.1528, 0.6474], ["O", 0.9856, 0.0216, 0.6473], ["O", 0.3173, 0.1748, 0.7519], ["Ti", 0.9998, 0.1763, 0.6704], ["O", 0.432, 0.9994, 0.7479], ["N", 0.7014, 0.0979, 0.7605], ["O", 0.7046, 0.364, 0.649], ["O", 0.0201, 0.5539, 0.9609], ["Zn", 0.4731, 0.225, 0.8343], ["O", 0.3973, 0.0367, 0.8586], ["O", 0.9566, 0.3794, 0.7473], ["O", 0.5978, 0.966, 0.9074], ["O", 0.5717, 0.56, 0.8469], ["Zn", 0.5523, 0.1073, 0.8885], ["O", 0.4412, 0.3575, 0.798], ["O", 0.826, 0.1749, 0.6477], ["Ti", 0.0545, 0.4835, 0.8218], ["O", 0.5917, 0.5726, 0.7645], ["O", 0.6863, 0.6328, 0.7008], ["O", 0.5816, 0.9095, 0.8052], ["O", 0.32, 0.7022, 0.9612], ["Ti", 0.9398, 0.8681, 0.8787], ["O", 0.4907, 0.012, 0.9624], ["Zn", 0.4779, 0.7449, 0.8329], ["Zn", 0.7837, 0.4582, 0.7761], ["O", 0.1473, 0.1591, 0.8021], ["Zn", 0.1342, 0.1626, 0.7592], ["Ti", 0.2439, 0.989, 0.7358], ["Ti", 0.743, 0.9828, 0.887], ["Ti", 0.0841, 0.3713, 0.7219], ["O", 0.0767, 0.9719, 0.907], ["O", 0.9181, 0.9729, 0.8508], ["O", 0.1959, 0.7982, 0.7401], ["Ti", 0.4891, 0.6653, 0.6626], ["Zn", 0.995, 0.86, 0.9438], ["O", 0.4945, 0.0179, 0.6474], ["Zn", 0.3091, 0.318, 0.6647], ["Zn", 0.0283, 0.6005, 0.7313], ["O", 0.8679, 0.4909, 0.6968], ["N", 0.4453, 0.1723, 0.9125], ["O", 0.8543, 0.6743, 0.8676], ["Zn", 0.9309, 0.6822, 0.8284], ["O", 0.1811, 0.6154, 0.9084], ["O", 0.3556, 0.7652, 0.8583], ["O", 0.407, 0.7088, 0.7511], ["Ti", 0.3234, 0.9912, 0.6635], ["Ti", 0.971, 0.1561, 0.9429], ["O", 0.3544, 0.1846, 0.9616], ["O", 0.9037, 0.1175, 0.9055], ["Zn", 0.6127, 0.1741, 0.7353], ["Ti", 0.866, 0.3824, 0.6685], ["Ti", 0.2678, 0.8514, 0.8419], ["O", 0.0234, 0.8262, 0.7979], ["O", 0.7506, 0.5429, 0.8108], ["Ti", 0.625, 0.607, 0.8051], ["O", 0.9506, 0.1388, 0.7491], ["N", 0.8931, 0.6405, 0.7528], ["Ti", 0.5635, 0.6348, 0.727], ["O", 0.0589, 0.9491, 0.747], ["N", 0.3408, 0.6565, 0.6463], ["Zn", 0.6551, 0.0102, 0.6659], ["O", 0.1832, 0.8459, 0.6457], ["O", 0.1501, 0.545, 0.708], ["N", 0.6286, 0.3485, 0.7461], ["O", 0.6428, 0.8119, 0.9607], ["Ti", 0.8726, 0.2219, 0.7742], ["O", 0.1755, 0.417, 0.8212], ["O", 0.8229, 0.7029, 0.9568], ["O", 0.3152, 0.244, 0.8504], ["Ti", 0.7693, 0.2646, 0.838], ["Ti", 0.6744, 0.5143, 0.8686], ["Zn", 0.8357, 0.85, 0.6657], ["Ti", 0.7639, 0.9407, 0.8215], ["Ti", 0.3596, 0.0351, 0.9428], ["O", 0.6087, 0.9948, 0.7087], ["Ti", 0.6372, 0.6767, 0.9336], ["O", 0.1389, 0.3036, 0.645], ["O", 0.6557, 0.8617, 0.8544], ["Zn", 0.7481, 0.5204, 0.7227], ["Zn", 0.1926, 0.6442, 0.6695], ["Zn", 0.6668, 0.5198, 0.6624], ["O", 0.1151, 0.3066, 0.9589], ["Ti", 0.2532, 0.0226, 0.8866], ["O", 0.4316, 0.5997, 0.8051], ["O", 0.0981, 0.6625, 0.8332], ["O", 0.214, 0.3964, 0.7565], ["O", 0.6576, 0.3438, 0.8558], ["Ti", 0.5274, 0.0172, 0.7876], ["O", 0.2754, 0.0368, 0.6993], ["O", 0.1707, 0.8647, 0.9602], ["O", 0.4407, 0.4486, 0.7229], ["Ti", 0.2984, 0.5652, 0.7758], ["O", 0.8246, 0.6891, 0.6474], ["Zn", 0.1591, 0.7733, 0.7818]]}, "structure_after_r2scan": {"lattice_angstrom": [[9.567, 5.524, 0.0], [-9.567, 5.524, 0.0], [0.0, 0.0, 46.232]], "sites_fractional": [["Ga", 0.0044, 0.4998, 0.6068], ["Ga", 0.1673, 0.8309, 0.6063], ["Ga", 0.0038, 0.0016, 0.6064], ["Ga", 0.1651, 0.3293, 0.6058], ["Ga", 0.3344, 0.6622, 0.6067], ["Ga", 0.3348, 0.1622, 0.6077], ["Ga", 0.4949, 0.4913, 0.6088], ["Ga", 0.6661, 0.8305, 0.6058], ["Ga", 0.5004, 0.9981, 0.6073], ["Ga", 0.673, 0.3327, 0.6089], ["Ga", 0.8342, 0.6677, 0.6077], ["Ga", 0.8332, 0.1634, 0.6073], ["N", 0.1685, 0.6651, 0.593], ["N", 0.3349, 0.9977, 0.5929], ["N", 0.1711, 0.1648, 0.5926], ["N", 0.3323, 0.4939, 0.5924], ["N", 0.5006, 0.833, 0.5929], ["N", 0.504, 0.3294, 0.5945], ["N", 0.6631, 0.6614, 0.5935], ["N", 0.8334, 0.9978, 0.593], ["N", 0.6674, 0.1654, 0.5938], ["N", 0.8368, 0.501, 0.5939], ["N", 0.0013, 0.833, 0.5934], ["N", 0.9982, 0.3304, 0.5929], ["Ga", 0.167, 0.6664, 0.5508], ["Ga", 0.3338, 0.0002, 0.5508], ["Ga", 0.1677, 0.1665, 0.5507], ["Ga", 0.3337, 0.4991, 0.5507], ["Ga", 0.5, 0.8336, 0.5508], ["Ga", 0.5008, 0.3331, 0.5517], ["Ga", 0.6657, 0.6654, 0.5512], ["Ga", 0.8333, 0.9999, 0.5508], ["Ga", 0.6667, 0.1668, 0.5513], ["Ga", 0.8336, 0.5002, 0.5514], ["Ga", 0.9999, 0.8332, 0.551], ["Ga", 0.9997, 0.333, 0.5507], ["N", 0.0, 0.5, 0.5369], ["N", 0.1667, 0.8333, 0.5369], ["N", 0.0, 0.0, 0.5369], ["N", 0.1667, 0.3333, 0.5369], ["N", 0.3333, 0.6667, 0.5369], ["N", 0.3333, 0.1667, 0.5369], ["N", 0.5, 0.5, 0.5369], ["N", 0.6667, 0.8333, 0.5369], ["N", 0.5, 0.0, 0.5369], ["N", 0.6667, 0.3333, 0.5369], ["N", 0.8333, 0.6667, 0.5369], ["N", 0.8333, 0.1667, 0.5369], ["Ga", 0.0, 0.5, 0.4945], ["Ga", 0.1667, 0.8333, 0.4945], ["Ga", 0.0, 0.0, 0.4945], ["Ga", 0.1667, 0.3333, 0.4945], ["Ga", 0.3333, 0.6667, 0.4945], ["Ga", 0.3333, 0.1667, 0.4945], ["Ga", 0.5, 0.5, 0.4945], ["Ga", 0.6667, 0.8333, 0.4945], ["Ga", 0.5, 0.0, 0.4945], ["Ga", 0.6667, 0.3333, 0.4945], ["Ga", 0.8333, 0.6667, 0.4945], ["Ga", 0.8333, 0.1667, 0.4945], ["N", 0.1667, 0.6667, 0.4807], ["N", 0.3333, 1.0, 0.4807], ["N", 0.1667, 0.1667, 0.4807], ["N", 0.3333, 0.5, 0.4807], ["N", 0.5, 0.8333, 0.4807], ["N", 0.5, 0.3333, 0.4807], ["N", 0.6667, 0.6667, 0.4807], ["N", 0.8333, 1.0, 0.4807], ["N", 0.6667, 0.1667, 0.4807], ["N", 0.8333, 0.5, 0.4807], ["N", 0.0, 0.8333, 0.4807], ["N", 1.0, 0.3333, 0.4807], ["Ga", 0.1667, 0.6667, 0.4384], ["Ga", 0.3333, 1.0, 0.4384], ["Ga", 0.1667, 0.1667, 0.4384], ["Ga", 0.3333, 0.5, 0.4384], ["Ga", 0.5, 0.8333, 0.4384], ["Ga", 0.5, 0.3333, 0.4384], ["Ga", 0.6667, 0.6667, 0.4384], ["Ga", 0.8333, 1.0, 0.4384], ["Ga", 0.6667, 0.1667, 0.4384], ["Ga", 0.8333, 0.5, 0.4384], ["Ga", 0.0, 0.8333, 0.4384], ["Ga", 1.0, 0.3333, 0.4384], ["N", 0.0, 0.5, 0.4245], ["N", 0.1667, 0.8333, 0.4245], ["N", 0.0, 0.0, 0.4245], ["N", 0.1667, 0.3333, 0.4245], ["N", 0.3333, 0.6667, 0.4245], ["N", 0.3333, 0.1667, 0.4245], ["N", 0.5, 0.5, 0.4245], ["N", 0.6667, 0.8333, 0.4245], ["N", 0.5, 0.0, 0.4245], ["N", 0.6667, 0.3333, 0.4245], ["N", 0.8333, 0.6667, 0.4245], ["N", 0.8333, 0.1667, 0.4245], ["Ga", 0.0, 0.5, 0.3822], ["Ga", 0.1667, 0.8333, 0.3822], ["Ga", 0.0, 0.0, 0.3822], ["Ga", 0.1667, 0.3333, 0.3822], ["Ga", 0.3333, 0.6667, 0.3822], ["Ga", 0.3333, 0.1667, 0.3822], ["Ga", 0.5, 0.5, 0.3822], ["Ga", 0.6667, 0.8333, 0.3822], ["Ga", 0.5, 0.0, 0.3822], ["Ga", 0.6667, 0.3333, 0.3822], ["Ga", 0.8333, 0.6667, 0.3822], ["Ga", 0.8333, 0.1667, 0.3822], ["N", 0.1667, 0.6667, 0.3683], ["N", 0.3333, 1.0, 0.3683], ["N", 0.1667, 0.1667, 0.3683], ["N", 0.3333, 0.5, 0.3683], ["N", 0.5, 0.8333, 0.3683], ["N", 0.5, 0.3333, 0.3683], ["N", 0.6667, 0.6667, 0.3683], ["N", 0.8333, 1.0, 0.3683], ["N", 0.6667, 0.1667, 0.3683], ["N", 0.8333, 0.5, 0.3683], ["N", 0.0, 0.8333, 0.3683], ["N", 1.0, 0.3333, 0.3683], ["H", 0.3333, 1.0, 0.3463], ["H", 0.1667, 0.1667, 0.3463], ["H", 0.3333, 0.5, 0.3463], ["H", 0.5, 0.8333, 0.3463], ["H", 0.6667, 0.6667, 0.3463], ["H", 0.6667, 0.1667, 0.3463], ["H", 0.8333, 0.5, 0.3463], ["H", 0.0, 0.8333, 0.3463], ["H", 1.0, 0.3333, 0.3463], ["Ga", 0.0011, 0.507, 0.9987], ["Ga", 0.1655, 0.8361, 0.0009], ["Ga", 0.9991, 0.0028, 0.0017], ["Ga", 0.162, 0.3339, 0.9976], ["Ga", 0.3329, 0.6714, 0.9993], ["Ga", 0.3339, 0.1718, 0.0017], ["Ga", 0.5013, 0.5016, 0.9985], ["Ga", 0.667, 0.8308, 1.0], ["Ga", 0.4989, 0.0014, 0.0019], ["Ga", 0.6666, 0.3355, 0.0], ["Ga", 0.8309, 0.6684, 0.9971], ["Ga", 0.8309, 0.1668, 0.0006], ["N", 0.1676, 0.6712, 0.0146], ["N", 0.3327, 0.0028, 0.0145], ["N", 0.1664, 0.171, 0.0139], ["N", 0.3317, 0.5006, 0.0114], ["N", 0.5018, 0.8352, 0.0138], ["N", 0.5012, 0.3373, 0.0144], ["N", 0.6657, 0.6657, 0.0137], ["N", 0.8308, 0.9997, 0.0144], ["N", 0.6663, 0.169, 0.014], ["N", 0.8326, 0.5036, 0.0127], ["N", 0.9974, 0.834, 0.0135], ["N", 0.9976, 0.3369, 0.0128], ["Ga", 0.1668, 0.667, 0.0562], ["Ga", 0.3329, 0.0001, 0.0565], ["Ga", 0.1667, 0.1679, 0.0561], ["Ga", 0.3331, 0.4998, 0.0549], ["Ga", 0.5003, 0.8331, 0.056], ["Ga", 0.5007, 0.3346, 0.0562], ["Ga", 0.6669, 0.6662, 0.0557], ["Ga", 0.8325, 0.9996, 0.0563], ["Ga", 0.667, 0.1675, 0.0563], ["Ga", 0.8337, 0.5012, 0.0553], ["Ga", 0.999, 0.8325, 0.0559], ["Ga", 0.0002, 0.3344, 0.0554], ["N", 0.0, 0.5, 0.07], ["N", 0.1667, 0.8333, 0.07], ["N", 0.0, 0.0, 0.07], ["N", 0.1667, 0.3333, 0.07], ["N", 0.3333, 0.6667, 0.07], ["N", 0.3333, 0.1667, 0.07], ["N", 0.5, 0.5, 0.07], ["N", 0.6667, 0.8333, 0.07], ["N", 0.5, 0.0, 0.07], ["N", 0.6667, 0.3333, 0.07], ["N", 0.8333, 0.6667, 0.07], ["N", 0.8333, 0.1667, 0.07], ["Ga", 0.0, 0.5, 0.1124], ["Ga", 0.1667, 0.8333, 0.1124], ["Ga", 0.0, 0.0, 0.1124], ["Ga", 0.1667, 0.3333, 0.1124], ["Ga", 0.3333, 0.6667, 0.1124], ["Ga", 0.3333, 0.1667, 0.1124], ["Ga", 0.5, 0.5, 0.1124], ["Ga", 0.6667, 0.8333, 0.1124], ["Ga", 0.5, 0.0, 0.1124], ["Ga", 0.6667, 0.3333, 0.1124], ["Ga", 0.8333, 0.6667, 0.1124], ["Ga", 0.8333, 0.1667, 0.1124], ["N", 0.1667, 0.6667, 0.1262], ["N", 0.3333, 1.0, 0.1262], ["N", 0.1667, 0.1667, 0.1262], ["N", 0.3333, 0.5, 0.1262], ["N", 0.5, 0.8333, 0.1262], ["N", 0.5, 0.3333, 0.1262], ["N", 0.6667, 0.6667, 0.1262], ["N", 0.8333, 1.0, 0.1262], ["N", 0.6667, 0.1667, 0.1262], ["N", 0.8333, 0.5, 0.1262], ["N", 0.0, 0.8333, 0.1262], ["N", 1.0, 0.3333, 0.1262], ["Ga", 0.1667, 0.6667, 0.1685], ["Ga", 0.3333, 1.0, 0.1685], ["Ga", 0.1667, 0.1667, 0.1685], ["Ga", 0.3333, 0.5, 0.1685], ["Ga", 0.5, 0.8333, 0.1685], ["Ga", 0.5, 0.3333, 0.1685], ["Ga", 0.6667, 0.6667, 0.1685], ["Ga", 0.8333, 1.0, 0.1685], ["Ga", 0.6667, 0.1667, 0.1685], ["Ga", 0.8333, 0.5, 0.1685], ["Ga", 0.0, 0.8333, 0.1685], ["Ga", 1.0, 0.3333, 0.1685], ["N", 0.0, 0.5, 0.1824], ["N", 0.1667, 0.8333, 0.1824], ["N", 0.0, 0.0, 0.1824], ["N", 0.1667, 0.3333, 0.1824], ["N", 0.3333, 0.6667, 0.1824], ["N", 0.3333, 0.1667, 0.1824], ["N", 0.5, 0.5, 0.1824], ["N", 0.6667, 0.8333, 0.1824], ["N", 0.5, 0.0, 0.1824], ["N", 0.6667, 0.3333, 0.1824], ["N", 0.8333, 0.6667, 0.1824], ["N", 0.8333, 0.1667, 0.1824], ["Ga", 0.0, 0.5, 0.2247], ["Ga", 0.1667, 0.8333, 0.2247], ["Ga", 0.0, 0.0, 0.2247], ["Ga", 0.1667, 0.3333, 0.2247], ["Ga", 0.3333, 0.6667, 0.2247], ["Ga", 0.3333, 0.1667, 0.2247], ["Ga", 0.5, 0.5, 0.2247], ["Ga", 0.6667, 0.8333, 0.2247], ["Ga", 0.5, 0.0, 0.2247], ["Ga", 0.6667, 0.3333, 0.2247], ["Ga", 0.8333, 0.6667, 0.2247], ["Ga", 0.8333, 0.1667, 0.2247], ["N", 0.1667, 0.6667, 0.2386], ["N", 0.3333, 1.0, 0.2386], ["N", 0.1667, 0.1667, 0.2386], ["N", 0.3333, 0.5, 0.2386], ["N", 0.5, 0.8333, 0.2386], ["N", 0.5, 0.3333, 0.2386], ["N", 0.6667, 0.6667, 0.2386], ["N", 0.8333, 1.0, 0.2386], ["N", 0.6667, 0.1667, 0.2386], ["N", 0.8333, 0.5, 0.2386], ["N", 0.0, 0.8333, 0.2386], ["N", 1.0, 0.3333, 0.2386], ["H", 0.3333, 1.0, 0.2606], ["H", 0.1667, 0.1667, 0.2606], ["H", 0.3333, 0.5, 0.2606], ["H", 0.5, 0.8333, 0.2606], ["H", 0.6667, 0.6667, 0.2606], ["H", 0.6667, 0.1667, 0.2606], ["H", 0.8333, 0.5, 0.2606], ["H", 0.0, 0.8333, 0.2606], ["H", 1.0, 0.3333, 0.2606], ["Ti", 0.5249, 0.3337, 0.9391], ["O", 0.9461, 0.2652, 0.6934], ["Ti", 0.175, 0.6819, 0.9412], ["O", 0.9946, 0.0127, 0.9614], ["Ti", 0.7911, 0.9664, 0.7295], ["O", 0.6522, 0.3267, 0.96], ["O", 0.5193, 0.6647, 0.9118], ["N", 0.4878, 0.4794, 0.6508], ["O", 0.8936, 0.0558, 0.8023], ["O", 0.8612, 0.9806, 0.6925], ["O", 0.3484, 0.8729, 0.8061], ["Ti", 0.4814, 0.3181, 0.7567], ["O", 0.7628, 0.8031, 0.7432], ["Ti", 0.9081, 0.7598, 0.7669], ["O", 0.1574, 0.2339, 0.6973], ["O", 0.0219, 0.4932, 0.6475], ["O", 0.1757, 0.5496, 0.7877], ["Zn", 0.0903, 0.9505, 0.8241], ["Zn", 0.638, 0.9696, 0.9451], ["O", 0.897, 0.321, 0.8032], ["O", 0.5262, 0.4985, 0.9584], ["Ti", 0.4275, 0.8051, 0.7229], ["N", 0.7688, 0.7347, 0.803], ["O", 0.6319, 0.4786, 0.9095], ["Zn", 0.3622, 0.6647, 0.8988], ["O", 0.9426, 0.3865, 0.8546], ["Ti", 0.2891, 0.2757, 0.8247], ["O", 0.2914, 0.8981, 0.9114], ["O", 0.7727, 0.1044, 0.8548], ["O", 0.5004, 0.6846, 0.7023], ["O", 0.6561, 0.8246, 0.6472], ["O", 0.6082, 0.1386, 0.8104], ["O", 0.8036, 0.8057, 0.9049], ["N", 0.1418, 0.8707, 0.8574], ["O", 0.8185, 0.1328, 0.9605], ["O", 0.3367, 0.8063, 0.6926], ["O", 0.3332, 0.1427, 0.6484], ["O", 0.9936, 0.0117, 0.6459], ["O", 0.3286, 0.1346, 0.7548], ["Ti", 0.011, 0.1625, 0.6701], ["O", 0.4448, 0.9606, 0.7499], ["N", 0.7176, 0.0583, 0.7613], ["O", 0.7151, 0.3548, 0.6493], ["O", 0.0234, 0.553, 0.9605], ["Zn", 0.4805, 0.1839, 0.8328], ["O", 0.413, 0.0092, 0.8591], ["O", 0.9688, 0.3459, 0.7492], ["O", 0.6305, 0.9918, 0.9038], ["O", 0.5799, 0.5145, 0.8493], ["Zn", 0.5559, 0.1096, 0.8905], ["O", 0.455, 0.3125, 0.803], ["O", 0.8288, 0.1625, 0.648], ["Ti", 0.0732, 0.4482, 0.825], ["O", 0.5896, 0.5232, 0.7665], ["O", 0.691, 0.5899, 0.7032], ["O", 0.5966, 0.8674, 0.8058], ["O", 0.3225, 0.6959, 0.9605], ["Ti", 0.9458, 0.8321, 0.8796], ["O", 0.4948, 0.0042, 0.9612], ["Zn", 0.4955, 0.7024, 0.8361], ["Zn", 0.7993, 0.4122, 0.7773], ["O", 0.1713, 0.1246, 0.8041], ["Zn", 0.1445, 0.1262, 0.7614], ["Ti", 0.2536, 0.9504, 0.7384], ["Ti", 0.7637, 0.979, 0.8835], ["Ti", 0.093, 0.3373, 0.7236], ["O", 0.0876, 0.9525, 0.9058], ["O", 0.9303, 0.9341, 0.8506], ["O", 0.2085, 0.7593, 0.7434], ["Ti", 0.4985, 0.6548, 0.6626], ["Zn", 0.9948, 0.8536, 0.9431], ["O", 0.4978, 0.0043, 0.6483], ["Zn", 0.3183, 0.3087, 0.6666], ["Zn", 0.0399, 0.5679, 0.7328], ["O", 0.8843, 0.4681, 0.6984], ["N", 0.4452, 0.1684, 0.9132], ["O", 0.8626, 0.6364, 0.8687], ["Zn", 0.9378, 0.636, 0.8297], ["O", 0.1794, 0.6092, 0.9078], ["O", 0.3687, 0.73, 0.8591], ["O", 0.4245, 0.6657, 0.7519], ["Ti", 0.3283, 0.9809, 0.6647], ["Ti", 0.9766, 0.1499, 0.9428], ["O", 0.3561, 0.1806, 0.9619], ["O", 0.9202, 0.0985, 0.9052], ["Zn", 0.6259, 0.1324, 0.7357], ["Ti", 0.8743, 0.3633, 0.6687], ["Ti", 0.2855, 0.8215, 0.8439], ["O", 0.0315, 0.7832, 0.7993], ["O", 0.7567, 0.4774, 0.8143], ["Ti", 0.6287, 0.5464, 0.8078], ["O", 0.9699, 0.1115, 0.7449], ["N", 0.8999, 0.5979, 0.755], ["Ti", 0.5658, 0.5911, 0.7287], ["O", 0.0711, 0.9113, 0.7493], ["N", 0.3497, 0.6476, 0.6464], ["Zn", 0.6592, 0.9952, 0.6668], ["O", 0.1889, 0.8418, 0.6461], ["O", 0.1651, 0.5148, 0.7102], ["N", 0.6384, 0.3058, 0.7474], ["O", 0.6523, 0.8126, 0.9596], ["Ti", 0.8918, 0.1766, 0.7746], ["O", 0.1815, 0.3685, 0.829], ["O", 0.8262, 0.6964, 0.9577], ["O", 0.3098, 0.1879, 0.8554], ["Ti", 0.7803, 0.2544, 0.8392], ["Ti", 0.6847, 0.4782, 0.8725], ["Zn", 0.8482, 0.8402, 0.6648], ["Ti", 0.7765, 0.8908, 0.8207], ["Ti", 0.3597, 0.0259, 0.9423], ["O", 0.6176, 0.9649, 0.7094], ["Ti", 0.6498, 0.6719, 0.9339], ["O", 0.1442, 0.2957, 0.645], ["O", 0.6713, 0.8291, 0.856], ["Zn", 0.756, 0.4816, 0.7246], ["Zn", 0.2017, 0.611, 0.6722], ["Zn", 0.6719, 0.5048, 0.6635], ["O", 0.1205, 0.3026, 0.9584], ["Ti", 0.2581, 0.0087, 0.8838], ["O", 0.4398, 0.5522, 0.8082], ["O", 0.116, 0.6338, 0.8325], ["O", 0.2249, 0.3537, 0.7583], ["O", 0.653, 0.2904, 0.8627], ["Ti", 0.544, 0.9789, 0.7891], ["O", 0.2806, 0.0061, 0.7018], ["O", 0.1722, 0.8599, 0.9602], ["O", 0.4494, 0.4045, 0.724], ["Ti", 0.3189, 0.5252, 0.777], ["O", 0.8268, 0.6766, 0.6473], ["Zn", 0.1747, 0.7301, 0.7854]]}, "definitions": "The barrier for holes is the channel's valence edge less the insulator's, and that for electrons is the insulator's conduction edge less the channel's. By our own rule, the glass's valence edge passes over one filled level for every 20 anions, which in oxides usually puts it 0.2 to 0.7 eV under the highest, and with nitrogen can put it further. Its conduction edge passes over up to as many empty levels that are spread over fewer than ten atoms.", "run_times": ["r²SCAN and HSE06 on the channel's crystal (4 atoms): 11 s on 16 vCPUs (Intel Xeon).", "melt, quench and vibrations of the glass with PET-MAD, 6 runs (114 atoms): 2,360 to 2,569 s each on 4 vCPUs (AMD EPYC).", "r²SCAN relaxation of the glass in the DFT code, 6 runs (114 atoms): 377 to 679 s each on 16 vCPUs (Intel Xeon).", "levels of the glass in the DFT code, once with HSE06 and twice with dielectric-dependent PBE0, 6 runs (114 atoms): 500 to 1,072 s each on 16 vCPUs (Intel Xeon).", "melt and quench of the insulator on the channel with PET-MAD, 10 runs (298 atoms): 1,181 to 2,015 s each on 16 vCPUs (AMD EPYC).", "r²SCAN relaxation of the stack in the DFT code, 10 runs (388 atoms): 506 to 1,009 s each on 16 vCPUs (Intel Xeon)."]}